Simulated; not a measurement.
{"formula": "LaRu4Sb12", "space_group": "Im-3", "property": "dilute substitutional solute", "of": {"solute": "Cu"}, "method": {"name": "r²SCAN supercell, relaxed in a fixed cell and corrected for its strain", "program": "dft", "known_error": "In pure non-magnetic metals, plain r²SCAN missed 22 measured heats of solution by 0.13 eV on average and up to 0.5, 32 changes of volume by 0.6 Å³ and up to 3.8, with transition metals' the worst, and 18 bindings with a vacancy by 0.07 eV and up to 0.2, and all three heats at saturation were 0.3 to 0.7 eV too high; no compound was checked."}, "notes": ["One atom of Cu took the place of one of Ru or La or Sb in a supercell of 51 atoms that repeats every 9.3 Å, and the atoms were relaxed in the fixed cell. Each of three unlike sites was calculated.", "The values leave out spin–orbit coupling."], "caution": "Some of these results are doubtful; see the notes after them.", "structure": {"cell": {"a": 9.337}, "sites": [["La", "2a", 0, 0, 0], ["Ru", "8c", 0.25, 0.25, 0.25], ["Sb", "24g", 0, 0.1582, 0.3413]], "relaxed_in": "r²SCAN", "starting_structure": "a calculated one from the Materials Project"}, "values": {"replaces": "Ru", "heat_of_solution_from_its_element_eV": -0.43, "chemical_potential_of_the_replaced_atom_for_that_heat_from_its_element_eV": -0.98, "heat_of_solution_at_saturation_eV": -0.38, "change_of_volume_Å3_per_solute_atom": 1.7}, "ground_state": {"method": "r²SCAN", "program": "dft", "energy_above_hull_meV_per_atom": 0, "magnetic_order": "none"}, "notes_on_the_results": {"notes": ["Its heat of solution on Ru is −0.43 eV, counted from fcc Cu (space group Fm-3m), so dissolving it gives off heat. That is for the growth of the host that favours the solute most, with a chemical potential, counted from the element at 0 K, of −0.98 eV for Ru, in equilibrium with elemental Sb and solid La₂Sb₅ (structure by analogy). The heat would be 1.48 eV on La and 2.53 eV on Sb, in the growth that favours each. So those differences needn't be site preferences. The Cu prefers the site of Ru to that of La by 2.39 eV where the host is grown poorest in Ru, the site of Ru to that of La by 1.79 eV where it is poorest in La, and the site of Ru to that of La by 2.15 eV where it is poorest in Sb. At saturation the heat on Ru is −0.38 eV, with chemical potentials, counted from the elements at 0 K, of 0.00 eV for Cu and −0.93 eV for Ru, in equilibrium with elemental Cu, elemental Sb and solid LaCuSb₂ from the Materials Project. With little or no cost even then, it may dissolve far beyond the dilute limit, or form a compound that isn't listed.", "With the Cu on Ru, relaxing moves the nearest atoms: 6 Sb by 0.04 Å outwards. The Cu stays on the site, and as nearest neighbours has 6 Sb at 2.67 Å. By the cell's stress and the host's bulk modulus, each atom of Cu would swell the crystal by 1.7 Å³, or 7% of a mean atom's volume. The Cu has next to no moment.", "On La the Cu would change the volume by +11.4 Å³, ends 1.69 Å off the site, and has 5 Sb at 2.52 to 2.96 Å and 2 Ru at 2.82 Å. On Sb it would change the volume by −5.0 Å³, and has 2 Ru at 2.73 Å and 2 Sb at 2.73 to 2.94 Å.", "No site between the atoms was calculated. Each cell was relaxed again after the Cu had been pushed 0.3 Å off its place, so that no symmetry could hold it. That lowered the cell's energy by 0.48 eV for the lone Cu on La, and the results above are for that form. A lower form may still have been missed. Zero-point motion and the entropy of vibrations are left out.", "The remaining notes are on the crystal's structure and ground state.", "The ground state's Fermi level lies about 0.7 eV below a gap of about 0.4 eV, with 1 hole between them for every 17 atoms."]}, "run_times": {"this_property": ["Choice of a supercell: 2 s on 16 vCPUs (Intel Xeon).", "r²SCAN single point, 11 runs: from 22 s (17 atoms, 432 k-points) to 4.7 min (51 atoms, 144 k-points) on 16 vCPUs (AMD EPYC), summing to 16 min.", "r²SCAN relaxation in a fixed cell, 10 runs (51 atoms, 15 k-points): from 26 s (4 steps) to 2.0 min (11 steps) on 16 vCPUs (AMD EPYC), summing to 11 min.", "Together these used 7.2 vCPU-hours.", "Its runs, timed or not, include those on the perfect crystal, but not any shared ones behind its elements' energies and its competing phases."]}}